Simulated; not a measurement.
{"formula": "KCrHfS4", "space_group": "P2/m", "property": "Bader charges", "method": {"name": "r²SCAN, with Bader's analysis of the density", "program": "our DFT code", "known_error": "In our tests on over 100 crystals, our DFT code's and VASP's mean charges of an element differed by 0.01 e in the median, and by about 0.3 e at most, in perchlorates, where our DFT code's match a calculation with all the electrons."}, "notes": ["A Bader charge is not an oxidation state: in a salt it's usually smaller, and in an alloy it also counts how the atoms share the space.", "Our own script averages the atoms' charges, and gives any maximum of the density on a bond between two like atoms of a non-metal or metalloid to those atoms.", "The values leave out spin–orbit coupling.", "The remaining notes are on the crystal's structure and ground state.", "r²SCAN can choose the wrong magnetic order, or give one to a crystal that really has none."], "caution": "The crystal's structure or ground state is in some doubt; see the notes after the results.", "structure": {"cell": {"a": 6.136, "b": 3.641, "c": 7.65, "beta": 91.79}, "sites": [["K", "1a", 0, 0, 0], ["Cr", "1c", 0, 0, 0.5], ["Hf", "1h", 0.5, 0.5, 0.5], ["S", "2m", 0.3336, 0, 0.6853], ["S", "2n", 0.1456, 0.5, 0.3227]], "relaxed_in": "r²SCAN", "starting_structure": "a calculated one, made by putting other elements into a structure from the Materials Project or the Crystallography Open Database and relaxing it with the learned potential PET-OMat"}, "values": {"mean_charges_e": {"K": 0.84, "Cr": 1.41, "Hf": 2.28, "S": -1.13}, "mean_basin_volumes_Å3": {"K": 21.8, "Cr": 9.9, "Hf": 12.0, "S": 28.9}}, "ground_state": {"method": "r²SCAN", "program": "our DFT code", "energy_above_hull_meV_per_atom": 0, "magnetic_order": "antiferromagnetic"}, "notes_on_the_results": {"notes": ["The basins leave out 7% of the cell, where the density is under 0.001 electrons per bohr³.", "The remaining notes are on the crystal's structure and ground state.", "Without a U, the gap in r²SCAN of a compound with moments on an open d shell can be several times too narrow."]}, "run_times": {"this_property": ["Our DFT code, r²SCAN single point with Bader charges (14 atoms, 108 k-points, spin-polarised): 47 s on 16 vCPUs (Intel Xeon)."]}}